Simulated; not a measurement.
{"formula": "ScSb3Te6", "space_group": "R-3m", "property": "lattice thermal conductivity", "of": {"temperature_K": 300}, "method": {"name": "the phonons' Boltzmann equation with three-phonon, four-phonon and isotope scattering, and wave-like tunnelling between branches, on forces from r²SCAN+rVV10", "program": "The DFT code, phono3py 4.13 and FourPhonon 1.3, with our own scripts for the force constants", "known_error": "In our test of r²SCAN+rVV10 near 300 K on 14 crystals of layers or chains, and none of molecules, it was typically a factor of 1.4 from the measured value, and mostly too high."}, "notes": ["The conductivity is the ordered model's. Scattering by disorder is left out, so the disordered alloy's may be several times lower, above all where it mixes unlike masses.", "The conductivity is a mean over directions, for the perfect lattice as it is at 0 K, whether or not that survives to this temperature.", "The force constants were fitted to the forces in 70 randomly displaced supercells, with Born charges found by perturbation theory with r²SCAN.", "Across weak bonds the value is the least sure: in three layered crystals, other random supercells moved it by 11 to 24%, and the ratio of the best direction to the worst by up to 37%.", "The strongest bonds set the cubic forces' share, which says little of a loosely held atom.", "The carriers' medians are weighted by the heat that each mode carries, and that of the free path needn't be the product of the other two. These medians follow whichever modes still carry the heat, so more scattering can raise them.", "The carriers' speed along a direction is only its part that way, and the figures that name no direction are of the mean.", "Branches are counted from the lowest at each wavevector.", "The phonons' mesh has 441 wavevectors, and a listed mode's share of the heat is that of all its equivalent wavevectors together. The modes nearest Γ also stand for the longer waves that the mesh misses, so their shares, and those of the lowest frequencies, depend on the mesh.", "Tunnelling between branches is in the conductivity, and is left out of the shares of the heat and of the medians. Tunnelling isn't calculated again for any figure in grains, with one isotope or without four-phonon scattering.", "The grains' walls are taken to scatter every phonon.", "Wavevectors q are in the reciprocal axes of the conventional cell.", "The values leave out spin–orbit coupling.", "The remaining notes are on the crystal's structure and ground state.", "Without spin–orbit coupling, a narrow gap in r²SCAN+rVV10 of a compound of Sb, Te, Hg or Tl can be too wide as well as too narrow."], "structure": {"cell": {"a": 8.486, "c": 31.159}, "sites": [["Sc", "6c", 0, 0, 0.3897], ["Sb", "18h", 0.166, 0.834, 0.9348], ["Te", "3a", 0, 0, 0], ["Te", "6c", 0, 0, 0.2133], ["Te", "9e", 0.5, 0, 0], ["Te", "18h", 0.1575, 0.8425, 0.5524]], "relaxed_in": "r²SCAN+rVV10", "starting_structure": "an ordered model of a disordered alloy, made by putting other elements into a structure from the Materials Project or the Crystallography Open Database and relaxing it with the learned potential PET-OMat"}, "values": {"conductivity_W_per_m_K": 1.5, "conductivity_by_axis_W_per_m_K": {"a": 1.9, "b": 1.9, "c": 0.63}, "isotopically_pure_conductivity_W_per_m_K": 1.5, "conductivity_in_100_nm_grains_W_per_m_K": 1.0, "lattice_thermal_diffusivity_mm2_per_s": 1.2, "isochoric_heat_capacity_MJ_per_m3_K": 1.25, "heat_carriers": {"median_free_path_nm": 35, "median_speed_km_per_s": 1.6, "median_lifetime_ps": 23, "percent_of_heat_capacity_that_carries_half_the_heat": 0.77}, "heat_carriers_along_the_best_direction": {"median_speed_km_per_s": 1.3, "median_lifetime_ps": 20, "percent_of_heat_capacity_that_carries_half_the_heat": 0.55}, "heat_carriers_along_the_worst_direction": {"median_speed_km_per_s": 1.2, "median_lifetime_ps": 68, "percent_of_heat_capacity_that_carries_half_the_heat": 0.08}, "frequency_below_which_heat_is_carried_cm-1": {"50%": 24, "90%": 69}, "percent_of_heat_by_frequency_cm-1": {"0 to 20": 30, "20 to 40": 50, "40 to 60": 7, "60 to 80": 5, "80 to 100": 3, "100 to 120": 2, "over 120": 3}, "percent_of_heat_by_branch": {"1": 31, "2": 22, "3": 28, "4": 1, "5": 1, "6": 1, "7 to 60": 17}, "modes_that_carry_the_most_heat": [{"branch": 3, "at": "q = (1/7, 0, 0)", "equivalent_wavevectors": 6, "frequency_cm-1": 22, "speed_km_per_s": 3.2, "lifetime_ps": 36, "percent_of_heat": 5.5}, {"branch": 3, "at": "q = (0, 1/7, 1/3)", "equivalent_wavevectors": 6, "frequency_cm-1": 22, "speed_km_per_s": 3.0, "lifetime_ps": 49, "percent_of_heat": 5.0}, {"branch": 3, "at": "q = (0, 0, 1/3)", "equivalent_wavevectors": 2, "frequency_cm-1": 8, "speed_km_per_s": 2.3, "lifetime_ps": 300, "percent_of_heat": 3.6}, {"branch": 2, "at": "q = (1/7, 0, 1/3)", "equivalent_wavevectors": 6, "frequency_cm-1": 12, "speed_km_per_s": 1.7, "lifetime_ps": 91, "percent_of_heat": 3.2}, {"branch": 1, "at": "q = (1/7, 0, 0)", "equivalent_wavevectors": 6, "frequency_cm-1": 11, "speed_km_per_s": 1.8, "lifetime_ps": 60, "percent_of_heat": 2.9}, {"branch": 2, "at": "q = (1/7, 0, 0)", "equivalent_wavevectors": 6, "frequency_cm-1": 13, "speed_km_per_s": 2.0, "lifetime_ps": 50, "percent_of_heat": 2.9}, {"branch": 1, "at": "q = (1/7, 0, 1/3)", "equivalent_wavevectors": 6, "frequency_cm-1": 11, "speed_km_per_s": 1.4, "lifetime_ps": 110, "percent_of_heat": 2.5}, {"branch": 3, "at": "q = (1/7, 0, 1/3)", "equivalent_wavevectors": 6, "frequency_cm-1": 24, "speed_km_per_s": 2.9, "lifetime_ps": 24, "percent_of_heat": 2.4}], "heat_capacity_weighted_anharmonic_linewidth_percent_of_frequency": 2.6, "cubic_forces_at_classical_thermal_displacements_percent_of_harmonic": 21, "four_phonon_percent_of_heat_carrying_phonons_scattering": 7, "tunnelling_percent_of_conductivity": 14}, "ground_state": {"method": "r²SCAN+rVV10", "program": "dft", "energy_above_hull_meV_per_atom": 8, "magnetic_order": "none"}, "notes_on_the_results": {"notes": ["The conductivity would be 8% higher without four-phonon scattering, and 1% lower in the relaxation-time approximation.", "Our own correction for the longest sound waves, which phono3py's mesh samples poorly, gives 11% of the conductivity.", "A separate calculation of its harmonic spectrum, by frozen waves, found no imaginary mode at its own wavevectors."]}, "run_times": {"this_property": ["Drawing of randomly displaced supercells: 2 s on 4 vCPUs (AMD EPYC).", "r²SCAN+rVV10 single point, 74 runs: from 16 s (60 atoms, 4 k-points) to 65 s (100 atoms, 4 k-points) on 16 vCPUs, summing to 40 min.", "r²SCAN DFPT permittivity and Born charges with their ground state (20 atoms, 108 k-points, 256-point k-mesh for the density and further k-points of its own for the field's response): 7.1 min on 16 vCPUs (AMD EPYC).", "phono3py and FourPhonon, phonon Boltzmann transport with three-phonon scattering and randomly sampled four-phonon processes, after a fit of force constants to given forces (20 atoms, 441 three-phonon q-points): 5.5 min on 16 vCPUs (AMD EPYC).", "Together these used 14 vCPU-hours."]}}